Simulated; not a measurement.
{"formula": "Cs2Ag2HfTe4", "space_group": "C222", "property": "spin–orbit splittings at the band edges", "method": {"name": "r²SCAN with spin–orbit coupling", "program": "dft", "known_error": "In our tests on 11 semiconductors with no atom heavier than tellurium, r²SCAN's split-off energies were typically 5% under the measured ones (in Carrier and Wei, arXiv:cond-mat/0403409), while its gaps are usually too narrow, and its spin splittings have had only one test against measurement (Sakano et al., arXiv:1205.3005)."}, "notes": ["The bands, and so the gap, were made self-consistent with spin–orbit coupling, with no atom moved.", "Coordinates of k are in the reciprocal axes of the conventional cell.", "The remaining notes are on the crystal's structure and ground state.", "r²SCAN+rVV10 puts Cu's and Ag's filled d levels too high, so such a compound's gap is typically 0.6 to 1.1 eV too narrow, and can close."], "values": {"r²SCAN_gap_without_the_coupling_eV": 1.74, "r²SCAN_gap_with_the_coupling_eV": 1.72, "valence_top_at": "near k = (0.03, 0.02, 0.5)", "conduction_bottom_at": "zone-boundary point k = (0, 1, 0)", "valence_spin_splitting_meV": 11, "valence_spin_splitting_coefficient_α_eV_Å": 0.17, "conduction_spin_splitting_meV": 0, "conduction_spin_splitting_coefficient_α_eV_Å": 0.19}, "structure": {"cell": {"a": 6.541, "b": 15.196, "c": 6.534}, "sites": [["Cs", "4k", 0.25, 0.25, 0.2612], ["Ag", "2a", 0, 0, 0], ["Ag", "2c", 0.5, 0, 0.5], ["Hf", "2b", 0, 0.5, 0], ["Te", "8l", 0.2405, 0.3943, 0.7608]], "relaxed_in": "r²SCAN+rVV10", "starting_structure": "a calculated one, made by putting other elements into a structure from the Materials Project or the Crystallography Open Database and relaxing it with the learned potential PET-OMat"}, "ground_state": {"method": "r²SCAN+rVV10", "program": "dft", "energy_above_hull_meV_per_atom": 0, "magnetic_order": "none"}, "notes_on_the_results": {"notes": ["Without the coupling, neither edge is a threefold level that lies clear of the other bands, so no split-off energy is given.", "Spins at the valence edge: the band's two branches lie 11 meV apart. The edge lies 0.035 Å⁻¹ from the zone-boundary point k = (0, 0, 0.5), where time reversal makes them meet, and 2.1 meV higher than the band there. Near that point they part by 2αk, with a linear coefficient α of 0.17 eV Å along [1 0 0], 0.13 along [0 1 0], and 0.10 at right angles to both. The spins point towards the point or away from it, in a radial pattern. Their component along any one axis makes up at most 51% of their squared length, with each direction of k weighted by its splitting squared. Rashba's pattern makes up 0% of the spins' squared length, with the same weights.", "Spins at the conduction edge: the band's two branches lie within 1 meV of each other. Near the zone-boundary point k = (0, 1, 0) they part by 2αk, with a linear coefficient α of 0.19 eV Å along [1 0 0], 0.10 along [0 0 1], and next to nothing at right angles to both. The spins point towards the point or away from it, in a radial pattern, one way where k lies along [0 0 1] and the other way where it lies across that. Their component along any one axis makes up at most 74% of their squared length, with each direction of k weighted by its splitting squared. Rashba's pattern makes up 0% of the spins' squared length, with the same weights."]}, "run_times": {"this_property": ["r²SCAN single point, 2 runs (9 atoms): 10 s (36 k-points) and 24 s (120 k-points) on 4 vCPUs (Intel Xeon).", "r²SCAN single point with band energies, 3 runs (9 atoms, 36 k-points): from 20 s (bands at 16 k-points) to 39 s (bands at 51 k-points) on 4 vCPUs (Intel Xeon), summing to 79 s.", "r²SCAN+SOC single point with band energies (9 atoms, 36 k-points, with a search for the band edges over many further k-points): 1.7 min on 16 vCPUs (Intel Xeon).", "Together these used 35 vCPU-minutes."]}}